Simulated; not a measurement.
{"material": "amorphous As₂₁Se₆₇S₁₂", "family": "infrared chalcogenide glasses", "design": {"base": "Se", "second": "As", "second_percent": 21, "third": "S", "third_percent": 12, "fourth": null, "fourth_percent": 0}, "nominal_atomic_percent": {"As": 21.0, "S": 12.0, "Se": 67.0}, "method": "One cell of this glass, which learned potentials quenched from the melt and DFT then relaxed. One cell's values scatter about the glass's. The melts were cooled under a load, which was chosen to bring six trial glasses near their measured densities. So fast a quench leaves more disorder than a real glass has, and the composition may really crystallise or unmix. VASP then calculated the cells in r²SCAN+rVV10 at one k-point, without spin. A cell counts as relaxed if no force is over 0.15 eV/Å. A learned potential proposes how the ions follow a strain or a field, and directions in which it slides are pinned. That can leave one cell's modulus a fifth too high. The moduli are Voigt's averages, an upper bound. Neighbours are counted within 0.4 Å of the sum of their covalent radii but not across four-membered rings, and their means are over the atoms. The mean bond length averages each kind of bond's median. The formation energy is from the elements' crystals and molecules, whose runs had their own cutoff and k-meshes, with no correction. The electrons' responses are plain r²SCAN's. The spectrum is of independent electrons on a finer mesh, with the empty bands raised by HSE06's shift. Tauc's line is fitted where α is 100,000 to 400,000 per cm. The index is at 1550 nm, from that spectrum alone. The index leaves out the defects' absorption, below the Tauc gap or under 0.25 eV in r²SCAN. A nearly gapless cell's index can be a fifth from the others'.", "check_against_measurements": {"summary": "Against measurements on chalcogenide films and glasses, this method's mean error, and its root-mean-square error in a change, were: density 3% low and 4% (32 cases, and 1 with no value); Young's modulus 14% low and 20% (32 cases); index 7% high and 11% (18 cases); dielectric constant κ 4% high and 24% (8 cases, and 2 with no value); Tauc gap 22% low and 29% (27 cases). Over amorphous materials of all sorts, they were 1% high and 2% for 50 bond lengths, and 1% high and 13% for 53 coordination numbers. Between like materials the Tauc gap did no better than predicting no change. There were too few cases to judge dielectric constant κ. No formation energy or thermal conductivity was compared.", "properties": {"density": {"bar": "met", "least_change_taken_as_resolved": "10%"}, "Young's modulus": {"bar": "missed, with an error in a change of 20%, against a bar of 13% and 44% for predicting no change", "least_change_taken_as_resolved": "22%"}, "refractive index": {"bar": "missed, with an error in a change of 11%, against a bar of 3.5% and 22% for predicting no change", "least_change_taken_as_resolved": "13%"}, "mean bond length": {"bar": "missed, with an error in a change of 2.7% among films, against a bar of 2% and 22% for predicting no change", "least_change_taken_as_resolved": "4%"}, "mean coordination number": {"bar": "missed, with an error in a change of 13% (15% among films), against a bar of 10% and 69% for predicting no change", "least_change_taken_as_resolved": "17%"}}, "failed": {"Tauc gap, between like materials": "an error in a change of 29%, against a bar of 9% and 24% for predicting no change"}}, "atoms_in_the_cell": {"As": 20, "S": 12, "Se": 65}, "density_g_per_cm3": 4.046, "youngs_modulus_gpa": 13.682, "mean_coordination": 2.206, "mean_bond_length_angstrom": 2.363, "formation_energy_ev_per_atom": 0.036, "bulk_modulus_gpa": 10.356, "shear_modulus_gpa": 5.346, "failures": [], "structure_from_the_learned_potential": {"cubic_cell_side_angstrom": 14.117, "positions_angstrom": {"As": [[5.387, 12.085, 3.814], [13.238, 11.252, 5.68], [1.314, 1.696, 8.613], [10.969, 0.764, 13.206], [0.207, 7.19, 11.104], [5.269, 3.415, 5.306], [2.693, 10.971, 13.047], [11.87, 5.643, 8.879], [3.129, 9.253, 2.102], [6.278, 11.322, 8.548], [13.102, 1.307, 3.571], [1.873, 13.057, 6.03], [9.202, 2.993, 7.346], [5.409, 6.676, 5.961], [7.528, 1.56, 11.93], [3.551, 13.404, 10.402], [11.24, 10.223, 2.856], [7.5, 13.104, 1.342], [8.262, 3.655, 3.703], [7.356, 6.646, 12.641]], "S": [[5.109, 4.674, 7.163], [4.442, 0.227, 12.285], [7.649, 12.319, 7.02], [6.941, 9.862, 13.926], [8.867, 9.837, 0.371], [3.656, 1.756, 5.681], [8.722, 0.311, 10.494], [9.859, 11.551, 9.303], [11.822, 1.618, 8.581], [9.195, 6.24, 11.327], [6.452, 7.956, 7.596], [8.588, 5.183, 7.277]], "Se": [[3.737, 11.621, 2.121], [10.73, 13.315, 0.994], [10.418, 5.783, 13.078], [2.222, 8.678, 5.389], [2.435, 1.699, 3.879], [1.142, 10.133, 8.286], [13.81, 4.771, 11.098], [7.53, 11.329, 2.95], [0.509, 2.97, 4.457], [9.478, 13.248, 12.2], [12.677, 2.41, 1.476], [1.625, 4.326, 0.018], [4.859, 3.206, 2.173], [2.7, 3.698, 12.16], [13.734, 13.336, 6.813], [3.676, 5.772, 11.463], [12.596, 12.225, 0.058], [3.474, 2.044, 9.393], [3.062, 6.642, 6.356], [3.378, 8.707, 13.882], [0.542, 1.337, 0.501], [8.739, 10.722, 6.069], [5.789, 0.122, 2.543], [0.019, 7.798, 5.166], [7.229, 2.024, 8.049], [10.914, 8.651, 4.674], [0.402, 1.279, 10.834], [6.862, 3.356, 10.443], [12.469, 0.302, 10.176], [13.888, 7.416, 2.877], [5.216, 9.37, 4.864], [2.294, 6.949, 9.928], [0.246, 13.23, 1.26], [7.092, 3.652, 1.581], [11.706, 12.215, 4.085], [0.479, 10.301, 12.051], [6.271, 4.522, 12.638], [13.008, 7.887, 9.22], [6.862, 6.609, 9.261], [10.22, 4.752, 2.79], [4.115, 4.838, 3.724], [4.056, 10.975, 11.133], [0.17, 11.421, 10.041], [13.495, 9.564, 2.042], [10.545, 10.278, 7.71], [13.238, 4.585, 7.193], [9.209, 6.731, 2.08], [9.375, 2.538, 13.288], [11.655, 7.859, 13.429], [10.431, 3.125, 9.467], [5.551, 13.572, 9.056], [2.784, 13.83, 13.593], [5.999, 7.903, 11.067], [5.24, 8.341, 2.781], [13.424, 4.648, 13.374], [1.144, 11.507, 4.331], [10.512, 6.192, 6.893], [11.26, 2.115, 4.93], [8.041, 10.59, 10.118], [8.766, 7.899, 4.046], [9.296, 1.459, 3.771], [10.264, 9.519, 12.687], [6.331, 11.988, 13.572], [2.872, 11.609, 7.696], [1.164, 4.097, 8.245]]}}, "structure_relaxed_by_dft": {"cubic_cell_side_angstrom": 14.227, "positions_angstrom": {"As": [[5.129, 12.153, 4.182], [13.037, 11.095, 5.711], [0.99, 1.672, 8.742], [11.261, 0.689, 13.028], [0.106, 6.998, 11.61], [5.98, 3.067, 5.851], [2.589, 10.955, 12.648], [11.974, 5.615, 9.188], [2.86, 9.758, 2.114], [6.167, 11.376, 8.641], [14.048, 1.524, 4.327], [1.66, 12.916, 6.068], [9.395, 3.279, 6.938], [4.917, 6.312, 6.085], [7.967, 2.09, 12.325], [3.387, 13.674, 10.049], [11.126, 10.248, 2.807], [6.923, 13.483, 1.133], [9.039, 3.382, 3.497], [7.648, 7.344, 12.515]], "S": [[5.106, 4.507, 7.403], [4.155, 14.131, 12.18], [7.347, 12.172, 6.837], [6.842, 10.053, 14.226], [8.79, 10.307, 0.467], [4.458, 1.361, 5.812], [8.321, 0.439, 10.862], [9.657, 12.116, 9.068], [11.825, 1.198, 8.317], [9.364, 6.891, 11.104], [6.122, 7.858, 7.375], [8.738, 5.317, 7.686]], "Se": [[3.547, 12.171, 2.4], [10.871, 13.817, 1.003], [10.588, 6.263, 12.788], [1.862, 8.386, 5.665], [3.22, 2.006, 4.118], [0.958, 9.986, 8.332], [13.894, 4.588, 11.638], [7.273, 12.082, 3.04], [1.391, 3.213, 5.048], [9.265, 13.578, 12.532], [13.416, 2.323, 2.145], [1.749, 4.281, 0.412], [6.113, 2.747, 1.073], [2.845, 3.891, 12.668], [13.653, 13.053, 6.988], [3.659, 6.026, 11.952], [12.594, 12.409, 0.266], [3.258, 1.877, 9.451], [2.63, 6.405, 6.75], [3.259, 9.072, 14.043], [0.811, 1.084, 0.96], [8.559, 10.528, 6.129], [4.938, 0.498, 1.684], [13.969, 7.596, 5.01], [7.423, 1.965, 7.442], [10.833, 8.569, 4.546], [0.014, 1.163, 10.93], [7.094, 3.844, 10.912], [12.299, 0.043, 10.101], [13.876, 7.451, 2.67], [4.94, 9.806, 4.856], [2.18, 6.948, 10.367], [0.205, 13.104, 1.588], [8.451, 2.044, 1.63], [11.592, 12.196, 4.103], [0.312, 10.328, 12.083], [6.732, 5.102, 12.879], [12.957, 7.778, 9.743], [6.696, 6.891, 9.239], [10.783, 4.87, 2.674], [5.445, 4.415, 2.354], [3.888, 10.847, 10.821], [14.196, 11.374, 10.032], [13.44, 9.655, 2.036], [10.509, 10.701, 7.663], [13.516, 4.807, 7.485], [9.273, 6.492, 1.956], [10.309, 2.823, 12.7], [11.625, 8.346, 13.546], [10.427, 2.81, 9.052], [5.486, 13.695, 8.874], [2.428, 13.374, 13.221], [6.007, 8.343, 11.029], [4.911, 8.751, 2.785], [13.591, 4.578, 13.926], [0.913, 11.304, 4.459], [10.594, 6.435, 7.32], [12.089, 2.593, 5.325], [8.088, 10.929, 10.105], [8.74, 7.723, 3.886], [10.375, 1.461, 4.127], [10.184, 9.996, 12.9], [6.018, 11.995, 13.579], [2.708, 11.405, 7.682], [1.086, 4.084, 8.79]]}}, "run_times": ["melt and quench on a learned NEP in LAMMPS, and an anneal on PET-MAD-S 1.6, 6 runs (97 to 103 atoms): 702 to 1,269 s each on 4 vCPUs (AMD EPYC, Intel Xeon).", "r²SCAN+rVV10 relaxation in VASP, 6 runs (97 to 103 atoms): 643 to 16,929 s each on 16 vCPUs (AMD EPYC, Intel Xeon).", "r²SCAN response to a field in VASP, with no result: 6,234 s on 16 vCPUs (AMD EPYC).", "r²SCAN+rVV10 elastic constants in VASP, 5 runs (97 to 103 atoms): 649 to 1,510 s each on 16 vCPUs (AMD EPYC, Intel Xeon).", "HSE06 levels in VASP, 4 runs (97 to 103 atoms): 227 to 313 s each on 16 vCPUs (AMD EPYC).", "r²SCAN optical spectrum in VASP, 4 runs (97 to 103 atoms): 638 to 1,102 s each on 16 vCPUs (AMD EPYC).", "r²SCAN response to a field in VASP, 3 runs (97 to 103 atoms): 1,921 to 3,626 s each on 16 vCPUs (AMD EPYC, Intel Xeon).", "r²SCAN+rVV10 force constants in VASP, 3 runs (97 to 103 atoms): 582 to 1,128 s each on 16 vCPUs (AMD EPYC, Intel Xeon)."]}